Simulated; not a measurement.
{"what": "the O 1s and Al 2p XPS lines at a defect", "defect": "a vacancy of O", "passivant": "H", "place": "1.2 Å into the amorphous Al₂O₃ from interface 1, amorphous Al₂O₃ under amorphous SiO₂", "stack": "amorphous Al₂O₃ on amorphous SiO₂", "model": "The clean cell has 235 atoms and is 11.0 × 11.0 Å in the plane. It repeats 11 Å of amorphous Al₂O₃ and 13 Å of amorphous SiO₂, with no vacuum. The periodic stack has 11 Å of amorphous Al₂O₃ and 13 Å of amorphous SiO₂, with two abrupt interfaces and no hydrogen. Both glasses were melted and quenched together, with walls to keep their cations from mixing, on the learned potential NEP89, and then annealed on the learned potential PET-MAD, while a restraint kept the layers from polarising along the normal. This one was chosen from 8 that r²SCAN relaxed, by their energies, gaps, built-in fields and odd coordinations. r²SCAN aged it by keeping whichever of 140 local disturbances lowered it, and relaxed its atoms and its period at a fixed area. It is one model of many possible local structures.", "method": "XPS binding energies by ΔSCF in VASP 6.6.1, with plane waves to 420 eV and PAW potentials, in the screened hybrid HSE06, the meta-GGA r²SCAN and the GGA PBEsol, each self-consistent. A binding energy is the total energy with one core electron taken from one atom, less the ground state's, with the atoms held. The valence electrons relax about the hole. The hole is spherical and has no spin, and the other core electrons are frozen, so there are no multiplets, spin–orbit splittings, satellites or widths. The structures were relaxed beforehand in our DFT code's HSE06. The runs have the one k-point (¼, ¼, ¼). The electron leaves the cell, and the hole's periodic images are removed by this study's own solution of Komsa and Pasquarello's model, with the layers' calculated optical permittivities. That leaves a lone hole at its nearest interface, with the thick layer on each side going on for ever, and with any layer of under 8.5 Å between them as it is. No layer has free carriers. The defect has the lowest form that a search found near its site, from starts that were built by rule or proposed by learned potentials. It's named as it was built, and its bonds show what it became. Only a few of the added and near atoms have a hole. Most near ones were picked for a bond to an added atom or for the largest change of their potential in our DFT code, so they aren't typical. Each charge has the spin that a search for lower electronic states found in our DFT code, and keeps it with the hole. Of the charges that stayed at the defect, those given are up to three that HSE06 has lowest as the Fermi level crosses the gap of amorphous Al₂O₃, with the one at its top, and the neutral one of a bare O vacancy. None under −4 was tried, and those over +4 only for some impurities and added protons. The defect's own images are removed by that model too, with static permittivities, and its cell is lined up with the clean stack at the far atoms. The PAW files are Al_GW, H, O and Si_GW. VASP's warning from BRMIX comes once, as a charged cell's run starts from neutral atoms' densities, and is harmless there. Where mixing didn't settle, a run went on by direct minimisation, and any error from FEXCP is that first try's.", "known_errors": "Against measurements, this study's HSE06 values (r²SCAN's at metals) were off on average by 0.32 eV (28.4%) in 55 shifts of atoms at interfaces or defects (with the right sign in 50 of the 51 of 0.3 eV or more), 0.33 eV (12.1%) in 16 shifts between layers (with the right sign in 16 of the 16 of 0.3 eV or more) and 0.42 eV (42% of a typical shift of 1 eV) in 38 lines counted from another element's or from a metal's Fermi level. Our marks are 25% with nine right signs in ten for each of the first two groups, and 0.5 eV for the third. By those, the first misses. Without GeO₂'s values, whose miss led us to change Ge's PAW file, the first group was 0.29 eV (26.6%) off, and the first misses. 49 more measured values have no calculated one. A measured peak's assignment to a bonding is itself often inferred, and some were measured on another shell, as Ga's and Ge's 3d. Of the shifts in the first two groups, O's 12 were 0.50 eV (32.1%) off. As a test of the frozen core, HSE06's shifts between gas molecules were set against all-electron ΔSCF in PySCF: O 1s was, on average over 15 shifts, 0.02 eV (1%) off; Al 2p was, on average over 2 shifts, 0.15 eV (12%) off. In r²SCAN, a cell of twice the area moved six shifts in three clean stacks by up to 0.04 eV (4% of a shift of 1 eV), and a 4 × 4 mesh of k-points by up to 0.01. A shift between two layers includes this model's interface dipole. Its error can only be judged from the band offsets, which have the functional's own error too. Over this study's defects the size checks average 0.02, 0.03 and 0.07 eV at charges 0, ±1 and ±2 (about 9, 3 and 6% of the initial-state changes), though far-reaching forms have none. At ±3 and ±4, where few have one, the correction for the defect's images averages 0.4 eV (25%). No higher charge has one, so those are the least sure. ", "notes": ["With the defect in charge +3, the passivant has left the vacancy's neighbours, and bonds only to O121; the vacancy has moved or spread from the site that is named; O121 lies 1.9 Å from its own site in the clean stack; O77 lies 1.6 Å from its own site in the clean stack; H236 lies 2.3 Å from the site of O118, on which it was put; 9 bonds beyond the defect's own atoms have formed or broken, so the changes include a rearrangement of the stack.", "With the defect in charge −1, 12 bonds beyond the defect's own atoms have formed or broken, so the changes include a rearrangement of the stack."], "conventions": "A shift is positive where the binding energy is higher, and counts from a layer's mean line in the clean stack: O 1s and Al 2p from that of the amorphous Al₂O₃. A mean line is that of the layer's regular inner atoms, with their mean initial state and the mean screening of up to three of them. A shift's initial-state part is that of the core's Kohn–Sham level in the ground state, and its final-state part is the rest, which comes from how the hole is screened. Each binding energy is calculated as a difference from the same line in a gas, and put on an absolute scale by the measured O 1s at 539.9 eV in H₂O (as given in Huang, J. Chem. Theory Comput., 20, 7990, 2024) and Al 2p at 79.33 eV in Al(C₅H₇O₂)₃ (as given in Schaaf, Lawrence Berkeley Laboratory preprint LBL-4176, 1975, on an old scale that is probably about 0.2 eV low). A shift uses no measured value. The valence edge of amorphous Al₂O₃ is its bulk's, at the layer's middle in the clean stack, in each functional's own bands, and a crystal's includes spin–orbit coupling. Its distance from this cell's last filled level is our DFT code's, with r²SCAN's for PBEsol. A measurement from the Fermi level is higher by that level's height over the edge. An IAO charge is an atom's charge in our DFT code's intrinsic atomic orbitals, in HSE06, without the hole. Atoms keep their numbers in the clean stack. A depth counts from the plane that divides two layers, which an interface's own atoms can lie on either side of. Interface 1 is amorphous Al₂O₃ under amorphous SiO₂. Interface 2 is amorphous Al₂O₃ over amorphous SiO₂. Added atoms follow the last. A change is an atom's binding energy with the defect, less its own in the clean stack. Places in Å count from the defect's centre, with z across the layers.", "mean_lines_of_the_clean_stack": [{"line": "Al 2p", "layer": "amorphous Al₂O₃", "inner_atoms": 24, "of_which_a_hole_counts_in_the_mean": 3, "shift_eV": "the zero", "Al 2p binding energy from the valence edge of amorphous Al₂O₃, eV": {"HSE06": 72.06, "r²SCAN": 72.88, "PBEsol": 73.17}, "standard_deviation_of_their_initial_state_shifts_in_PBEsol_eV": 0.43, "slope_of_the_layer's_initial_state_shifts_along_z_in_PBEsol_eV_per_nm": -0.09, "part of the line that is screening by the other layers, in the continuum model, eV": 0.03}, {"line": "O 1s", "layer": "amorphous Al₂O₃", "inner_atoms": 36, "of_which_a_hole_counts_in_the_mean": 3, "shift_eV": "the zero", "O 1s binding energy from the valence edge of amorphous Al₂O₃, eV": {"HSE06": 528.57, "r²SCAN": 529.46, "PBEsol": 529.8}, "standard_deviation_of_their_initial_state_shifts_in_PBEsol_eV": 0.51, "slope_of_the_layer's_initial_state_shifts_along_z_in_PBEsol_eV_per_nm": -0.09, "part of the line that is screening by the other layers, in the continuum model, eV": 0.03}, {"line": "O 1s", "layer": "amorphous SiO₂", "inner_atoms": 33, "of_which_a_hole_counts_in_the_mean": 3, "shift_eV": {"HSE06": 0.68, "r²SCAN": 0.68, "PBEsol": 0.68}, "O 1s binding energy from the valence edge of amorphous Al₂O₃, eV": {"HSE06": 529.25, "r²SCAN": 530.14, "PBEsol": 530.48}, "standard_deviation_of_their_initial_state_shifts_in_PBEsol_eV": 0.16, "slope_of_the_layer's_initial_state_shifts_along_z_in_PBEsol_eV_per_nm": -0.02, "part of the line that is screening by the other layers, in the continuum model, eV": -0.04}], "the_same_atoms_in_the_clean_stack": [{"atom": "O121", "place": "1.2 Å into the amorphous SiO₂ from interface 1", "bonds_angstrom": {"Si150": 1.59, "Al22": 1.768}, "bond_angles_degrees": [131], "iao_charge": -0.95, "O 1s shift, eV": {"HSE06": -0.79, "r²SCAN": -0.78, "PBEsol": -0.74}, "parts_of_PBEsol's_shift_eV": {"initial_state": -0.96, "final_state": 0.22}}, {"atom": "Al11", "place": "1.2 Å into the amorphous Al₂O₃ from interface 1", "bonds_angstrom": {"O57": 1.697, "O118": 1.788, "O60": 1.794, "O64": 1.804}, "iao_charge": 1.37, "Al 2p shift, eV": {"HSE06": 0.24, "r²SCAN": 0.23, "PBEsol": 0.23}, "parts_of_PBEsol's_shift_eV": {"initial_state": 0.09, "final_state": 0.14}}, {"atom": "O77", "place": "0.3 Å into the amorphous SiO₂ from interface 1", "bonds_angstrom": {"Si148": 1.645, "Al22": 1.856, "Al8": 1.994}, "bond_angles_degrees": [95, 115, 139], "iao_charge": -0.9, "O 1s shift, eV": {"HSE06": 0.32, "r²SCAN": 0.32, "PBEsol": 0.31}, "parts_of_PBEsol's_shift_eV": {"initial_state": 0.14, "final_state": 0.17}}], "with_the_defect": [{"charge": "+3", "net_spin_moment_mu_B": 0, "Fermi levels at which our DFT code's HSE06 has it lowest of the charges that stayed at the defect, in eV over the valence edge of amorphous Al₂O₃ where that layer comes nearest, in a gap of 5.44 eV": [0.0, 2.3], "place": "0.6 Å into the amorphous Al₂O₃ from interface 1", "new_bonds_angstrom": {"Al8–O58": 1.93, "Al8–O218": 1.99, "Al11–O121": 1.81, "Al13–O178": 1.88, "O77–Si150": 1.77, "O121–H236": 1.05}, "broken_bonds_angstrom": {"Al4–O178": 2.86, "Al8–O77": 4.81, "Al8–O116": 3.35, "O121–Si150": 3.54}, "atoms_with_a_hole": [{"atom": "O121", "which": "bonded to the added H", "place": "0.6 Å into the amorphous Al₂O₃ from interface 1", "bonds_angstrom": {"H236": 1.047, "Al22": 1.769, "Al11": 1.806}, "bond_angles_degrees": [100, 104, 155], "iao_charge": -0.82, "O 1s shift, eV": {"HSE06": 3.55, "r²SCAN": 3.52, "PBEsol": 3.31}, "parts_of_PBEsol's_shift_eV": {"initial_state": 2.96, "final_state": 0.35}, "change_eV": {"HSE06": 4.34, "r²SCAN": 4.3, "PBEsol": 4.05}, "parts_of_PBEsol's_change_eV": {"initial_state": 3.92, "final_state": 0.13}}, {"atom": "Al11", "which": "2.3 Å from the defect's centre", "place": "1.1 Å into the amorphous Al₂O₃ from interface 1", "bonds_angstrom": {"O57": 1.683, "O60": 1.757, "O121": 1.806, "O64": 1.823}, "iao_charge": 1.39, "parts_of_PBEsol's_shift_eV": {"initial_state": 2.03, "final_state": 0.18}, "parts_of_PBEsol's_change_eV": {"initial_state": 1.94, "final_state": 0.03}}, {"atom": "O77", "which": "3.3 Å from the defect's centre", "place": "1.4 Å into the amorphous SiO₂ from interface 1", "bonds_angstrom": {"Si148": 1.727, "Si150": 1.773, "Al22": 1.815}, "bond_angles_degrees": [89, 127, 143], "iao_charge": -0.88, "O 1s shift, eV": {"HSE06": 4.16, "r²SCAN": 4.11, "PBEsol": 3.95}, "parts_of_PBEsol's_shift_eV": {"initial_state": 3.65, "final_state": 0.3}, "change_eV": {"HSE06": 3.85, "r²SCAN": 3.79, "PBEsol": 3.64}, "parts_of_PBEsol's_change_eV": {"initial_state": 3.5, "final_state": 0.14}}], "near_atoms_angstrom": {"H236": [0.0, 0.0, 0.0], "O121": [0.99, 0.34, -0.06], "O54": [-1.25, -0.7, 0.18], "Al22": [1.83, -1.09, 0.57], "Al11": [0.84, -0.55], "Al2": [-1.76, -0.9, -1.5], "Si156": [-1.76, -0.47, 1.71], "O57": [-0.41, 2.65, 0.42], "O124": [-1.39, 1.01, 2.17], "O194": [-1.83, 0.81, -1.93], "O112": [-0.48, -1.81], "O219": [1.14, -2.45, 1.46], "O55": [-1.04, -1.54, 2.65], "Si162": [-1.64, 2.42, 1.4], "O60": [0.83, 2.13, -2.31], "O77": [2.58, -0.26, 1.99], "O129": [2.48, -2.17, -0.67]}, "PBEsol's initial-state changes of the near atoms' lines, with no hole, eV": {"O121 1s": 3.92, "Al22 2p": 2.68, "Al11 2p": 1.94, "Al2 2p": 1.34, "Si156 2p": 2.07, "O57 1s": 1.68, "O194 1s": 1.32, "O112 1s": 1.3, "O219 1s": 2.11, "Si162 2p": 1.87, "O60 1s": 1.68, "O77 1s": 3.5, "O129 1s": 2.27}}, {"charge": "+1", "net_spin_moment_mu_B": 0, "Fermi levels at which our DFT code's HSE06 has it lowest of the charges that stayed at the defect, in eV over the valence edge of amorphous Al₂O₃ where that layer comes nearest, in a gap of 5.44 eV": [2.32, 4.28], "place": "1.1 Å into the amorphous Al₂O₃ from interface 1", "new_bonds_angstrom": {"Al11–H236": 1.69, "Al22–H236": 1.91}, "atoms_with_a_hole": [{"atom": "O121", "which": "2.5 Å from the defect's centre", "place": "1.2 Å into the amorphous SiO₂ from interface 1", "bonds_angstrom": {"Si150": 1.596, "Al22": 1.742}, "bond_angles_degrees": [134], "iao_charge": -0.95, "O 1s shift, eV": {"HSE06": -0.05, "r²SCAN": -0.06, "PBEsol": -0.05}, "parts_of_PBEsol's_shift_eV": {"initial_state": -0.22, "final_state": 0.17}, "change_eV": {"HSE06": 0.73, "r²SCAN": 0.72, "PBEsol": 0.69}, "parts_of_PBEsol's_change_eV": {"initial_state": 0.74, "final_state": -0.05}}, {"atom": "Al11", "which": "bonded to the added H", "place": "1.2 Å into the amorphous Al₂O₃ from interface 1", "bonds_angstrom": {"O57": 1.675, "H236": 1.687, "O60": 1.775, "O64": 1.792}, "iao_charge": 1.28, "Al 2p shift, eV": {"HSE06": 0.86, "r²SCAN": 0.82, "PBEsol": 0.79}, "parts_of_PBEsol's_shift_eV": {"initial_state": 0.84, "final_state": -0.05}, "change_eV": {"HSE06": 0.62, "r²SCAN": 0.59, "PBEsol": 0.56}, "parts_of_PBEsol's_change_eV": {"initial_state": 0.75, "final_state": -0.19}}, {"atom": "O77", "which": "2.6 Å from the defect's centre", "place": "0.2 Å into the amorphous SiO₂ from interface 1", "bonds_angstrom": {"Si148": 1.681, "Al22": 1.887, "Al8": 1.913}, "bond_angles_degrees": [112, 112, 133], "iao_charge": -0.88, "O 1s shift, eV": {"HSE06": 1.33, "r²SCAN": 1.32, "PBEsol": 1.25}, "parts_of_PBEsol's_shift_eV": {"initial_state": 1.18, "final_state": 0.07}, "change_eV": {"HSE06": 1.02, "r²SCAN": 1.0, "PBEsol": 0.94}, "parts_of_PBEsol's_change_eV": {"initial_state": 1.03, "final_state": -0.09}}], "near_atoms_angstrom": {"H236": [0.0, 0.0, 0.0], "Al11": [-0.77, 1.5, -0.05], "Al22": [0.05, -1.58, 1.07], "O121": [-0.46, -0.52, 2.36], "O60": [-0.92, 1.5, -1.82], "O77": [1.88, -1.2, 1.32], "Al8": [2.61, -0.21, -0.15], "Al32": [0.42, 0.52, -2.55], "O125": [2.02, 0.34, -1.8], "O64": [0.57, 2.68, -0.04], "O129": [0.55, -2.69, -0.33], "O179": [0.11, -1.19, -2.55], "O54": [-2.48, -1.3, 0.64], "O57": [-2.05, 1.86, 0.97], "O207": [2.68, 1.35, 0.82], "O85": [0.63, 1.89, 2.41], "Si149": [1.6, 2.47, 1.29]}, "PBEsol's initial-state changes of the near atoms' lines, with no hole, eV": {"Al11 2p": 0.75, "Al22 2p": 1.08, "O121 1s": 0.74, "O60 1s": 0.65, "O77 1s": 1.03, "Al8 2p": 0.55, "Al32 2p": 0.58, "O125 1s": 0.89, "O64 1s": 0.67, "O129 1s": 0.93, "O179 1s": 0.59, "O54 1s": 0.75, "O57 1s": 0.53, "O207 1s": 0.7, "O85 1s": 0.61, "Si149 2p": 0.61}}, {"charge": "−1", "net_spin_moment_mu_B": 0, "Fermi levels at which our DFT code's HSE06 has it lowest of the charges that stayed at the defect, in eV over the valence edge of amorphous Al₂O₃ where that layer comes nearest, in a gap of 5.44 eV": [4.29, 5.44], "place": "1.4 Å into the amorphous Al₂O₃ from interface 1", "new_bonds_angstrom": {"Al8–H236": 1.71, "Al11–Al30": 2.57, "Al15–O217": 2.24, "Al22–H236": 1.75, "Al31–O60": 1.86, "Al44–O60": 1.93}, "broken_bonds_angstrom": {"Al8–O77": 2.46, "Al11–O60": 3.12, "Al30–O60": 2.65, "Al30–O175": 3.41, "Al37–O197": 2.57, "Al39–O206": 3.29}, "atoms_with_a_hole": [{"atom": "O121", "which": "2.3 Å from the defect's centre", "place": "0.6 Å into the amorphous SiO₂ from interface 1", "bonds_angstrom": {"Si150": 1.677, "Al22": 1.887, "Al11": 1.972}, "bond_angles_degrees": [113, 117, 123], "iao_charge": -0.88, "O 1s shift, eV": {"HSE06": 0.61, "r²SCAN": 0.6, "PBEsol": 0.57}, "parts_of_PBEsol's_shift_eV": {"initial_state": 0.65, "final_state": -0.08}, "change_eV": {"HSE06": 1.4, "r²SCAN": 1.37, "PBEsol": 1.3}, "parts_of_PBEsol's_change_eV": {"initial_state": 1.61, "final_state": -0.31}}, {"atom": "Al11", "which": "2.6 Å from the defect's centre", "place": "0.7 Å into the amorphous Al₂O₃ from interface 1", "bonds_angstrom": {"O57": 1.719, "O64": 1.848, "O121": 1.972, "Al30": 2.57}, "iao_charge": 0.88, "Al 2p shift, eV": {"HSE06": -1.09, "r²SCAN": -1.15, "PBEsol": -0.97}, "parts_of_PBEsol's_shift_eV": {"initial_state": -0.61, "final_state": -0.36}, "change_eV": {"HSE06": -1.33, "r²SCAN": -1.37, "PBEsol": -1.21}, "parts_of_PBEsol's_change_eV": {"initial_state": -0.7, "final_state": -0.51}}, {"atom": "O77", "which": "2.4 Å from the defect's centre", "place": "0.4 Å into the amorphous SiO₂ from interface 1", "bonds_angstrom": {"Si148": 1.609, "Al22": 1.753}, "bond_angles_degrees": [118], "iao_charge": -0.94, "O 1s shift, eV": {"HSE06": -0.21, "r²SCAN": -0.2, "PBEsol": -0.21}, "parts_of_PBEsol's_shift_eV": {"initial_state": -0.34, "final_state": 0.13}, "change_eV": {"HSE06": -0.52, "r²SCAN": -0.52, "PBEsol": -0.51}, "parts_of_PBEsol's_change_eV": {"initial_state": -0.48, "final_state": -0.03}}], "near_atoms_angstrom": {"H236": [0.0, 0.0, 0.0], "Al8": [1.69, 0.24, -0.12], "Al22": [-0.49, -1.23, 1.14], "O121": [-1.21, 0.3, 1.99], "O77": [1.14, -1.21, 1.79], "O125": [1.43, 0.79, -1.84], "O179": [-0.73, -0.72, -2.25], "O129": [-0.23, -2.47, -0.17], "Al11": [1.64, 0.71], "O207": [1.74, 1.61, 1.1], "Al32": [-0.21, 0.95, -2.5], "O116": [2.08, -1.44, -1.03], "O64": [-0.47, 2.82, 0.47], "Al47": [0.19, -1.87], "Si149": [0.69, 2.74, 1.63], "O60": [-0.87, 2.51, -2.12], "O178": [3.47, 0.13, 0.46]}, "PBEsol's initial-state changes of the near atoms' lines, with no hole, eV": {"Al8 2p": -0.26, "Al22 2p": 0.2, "O121 1s": 1.61, "O77 1s": -0.48, "O125 1s": 0.08, "O179 1s": 0.04, "O129 1s": 0.24, "Al11 2p": -0.7, "O207 1s": -0.07, "Al32 2p": -0.67, "O116 1s": -0.13, "O64 1s": -0.54, "Al47 2p": -0.09, "Si149 2p": -0.23, "O60 1s": -0.84, "O178 1s": 0.05}}], "agreement_of_the_functionals_on_the_changes": {"margin": 0.1, "all methods": {"on_each_atom's_sign": {"agree": 9, "disagree": 0}, "on_each_pair's_order": {"agree": 36, "disagree": 0}}, "r²SCAN against HSE06": {"on_each_atom's_sign": {"agree": 9, "disagree": 0}, "on_each_pair's_order": {"agree": 36, "disagree": 0}, "mean_difference": -0.0289, "mean_absolute_difference_as_percent_of_the_mean_size": 1.6, "mean_absolute_difference_in_changes_between_atoms_as_percent_of_their_mean_size": 0.9}, "PBEsol against HSE06": {"on_each_atom's_sign": {"agree": 9, "disagree": 0}, "on_each_pair's_order": {"agree": 36, "disagree": 0}, "mean_difference": -0.0856, "mean_absolute_difference_as_percent_of_the_mean_size": 6.5, "mean_absolute_difference_in_changes_between_atoms_as_percent_of_their_mean_size": 6.3}}, "median minutes for one hole on 32 CPUs, with each functional starting from the last one's orbitals": {"PBEsol": 2.7, "r²SCAN": 3.1, "HSE06": 12.9}, "run_times": ["single points of the ground state in VASP, in PBEsol, then r²SCAN, then HSE06, 4 runs (235 atoms): 1,240 to 1,848 s each on 32 vCPUs (AMD EPYC, Intel Xeon).", "single points with a core hole in VASP, in PBEsol, then r²SCAN, then HSE06, 21 runs (235 atoms): 783 to 1,622 s each on 32 vCPUs (AMD EPYC, Intel Xeon)."]}